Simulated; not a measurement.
{"formula": "Mg2Si", "space_group": "Fm-3m", "property": "sound speeds, the Debye temperature, and rough estimates of the thermal conductivity", "method": {"name": "Christoffel's equation for sound, starting from the crystal as relaxed in r²SCAN+rVV10", "program": "dft", "run_in": "r²SCAN+rVV10", "by_quantity": ["Debye temperature, longitudinal speed of sound, transverse speed of sound: r²SCAN+rVV10, from the elastic constants"], "in_general": "The elastic constants, from strained cells in the ground state's own method, give the speeds and the Debye temperature. Cahill's model gives the conductivity of a glass, and Slack's formula a rough one for the crystal, with no scattering calculated and the anharmonicity guessed from Poisson's ratio. In our test on 51 measured crystals, with r²SCAN's elastic constants, Slack's was typically off by a factor of 2.6, either way. The ground state's own program gives the stresses. Our own scripts fit the elastic constants to them, and apply the published formulas."}, "structure": {"cell": {"a": 6.327}, "sites": [["Mg", "8c", 0.25, 0.25, 0.25], ["Si", "4a", 0, 0, 0]], "relaxed_in": "r²SCAN+rVV10", "starting_structure": "a measured one from the Crystallography Open Database"}, "values": {"longitudinal_sound_speed_of_a_polycrystal_in_km/s": 7.97, "shear_sound_speed_of_a_polycrystal_in_km/s": 5.06, "Debye_mean_of_the_sound_speeds_in_km/s": 5.57, "highest_sound_speed_in_any_direction_in_km/s": 8.01, "lowest_sound_speed_in_any_direction_in_km/s": 5.03, "acoustic_impedance_of_a_polycrystal_in_MRayl": 16.0, "Debye_temperature_from_the_elastic_constants_in_K": 600, "least_lattice_thermal_conductivity_at_300_K_by_Cahill's_model_in_W/(m_K)": 1.07, "lattice_thermal_conductivity_at_300_K_by_Slack's_formula_in_W/(m_K)": 61.8}, "notes_on_the_results": {"notes": ["Sound, from the elastic constants by the DFT code's r²SCAN+rVV10: in a polycrystal 7.97 km/s lengthwise and 5.06 in shear, from a bulk modulus of 59.0 GPa, a shear modulus of 51.5 GPa and a density of 2.01 g/cm³. Its acoustic impedance is 16.0 MRayl.", "The three waves' speeds in km/s are 8.01, 5.03 and 5.03 along a. Over all directions they range from 5.03 to 8.01.", "Debye temperature: 600 K, from a mean speed of 5.57 km/s, which is over the single crystal's directions and weights the slowest waves most.", "Cahill's model gives 1.07 W/(m K) at 300 K for the conductivity that its lattice would have as a glass, which is roughly the least that it could have.", "Slack's formula gives 62 W/(m K) at 300 K, for 3 atoms in the primitive cell and a Grüneisen parameter of 1.15, which is only guessed from Poisson's ratio, 0.16. No scattering of phonons was calculated."]}, "run_times": {"this_calculation": ["r²SCAN+rVV10 relaxation in a fixed cell for the elastic constants, 2 runs (3 atoms, 17×17×17 k-mesh, 3 steps): 13 to 76 s each on 16 vCPUs (Intel Xeon)."]}}